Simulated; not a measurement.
{"formula": "Cs2KNp3O12", "space_group": "R-3m", "property": "refractive index and optical absorption", "method": {"name": "r²SCAN by independent particles, moved to HSE06's gap, without excitons, local fields, phonons or spin–orbit coupling", "program": "dft", "known_error": "In our tests on 54 crystals with direct gaps over 1.2 eV, it missed the refractive index measured below the gap by 3% on average, while Abbe numbers were about a quarter too high, and absorption near the edge was often only half the measured."}, "notes": ["The onsets share the error of HSE06's gap. In our three tests on gaps that end in an empty f level, HSE06 without spin–orbit coupling lay 0 to 1.1 eV above the measured optical gap.", "Coordinates of k are in the reciprocal axes of the conventional cell.", "The remaining notes are on the crystal's structure and ground state.", "Where empty 5f levels set the gap, that in r²SCAN can be far narrower than a hybrid functional's, and we haven't tested it against measurement.", "With spin–orbit coupling a gap in r²SCAN is usually too narrow, so it needn't be nearer the real one than the gap without."], "caution": "Some of these results are doubtful; see the notes after them.", "values": {"refractive_index_at_long_wavelengths": 2.05, "electronic_permittivity": 4.22, "refractive_index_at_589_nm": 2.17, "refractive_index_at_589_nm_by_polarisation": {"across c": 2.25, "along c": 2.01}, "birefringence_at_long_wavelengths": 0.129, "birefringence_at_589_nm": 0.233, "abbe_number": 10, "onset_of_direct_absorption_at_1_per_μm_eV": 3.2, "onset_above_band_gap_eV": 0.45, "onset_of_direct_absorption_at_10_per_μm_eV": 3.37, "direct_absorption_at_589_nm_per_μm": 0, "efficiency_of_an_ideal_solar_cell_0.5_μm_thick_by_direct_absorption_percent": 3.3}, "structure": {"cell": {"a": 8.043, "c": 18.172}, "sites": [["Cs", "6c", 0, 0, 0.393], ["K", "3a", 0, 0, 0], ["Np", "9d", 0.5, 0, 0.5], ["O", "18h", 0.1268, 0.8732, 0.1518], ["O", "18h", 0.147, 0.853, 0.7346]], "relaxed_in": "r²SCAN", "starting_structure": "a calculated one from the Alexandria database"}, "ground_state": {"method": "r²SCAN", "program": "dft", "energy_above_hull_meV_per_atom": 27, "magnetic_order": "none"}, "notes_on_the_results": {"notes": ["Every transition is moved up by 1.56 eV, which makes the least direct gap 2.75 eV, as in HSE06. That is also its band gap.", "The transition across r²SCAN's least direct gap, at the zone-boundary point k = (0, 0, 1.5), is forbidden or nearly so: its Kane energy 2|p|²/m is under 0.01 eV. The first transition at that point whose mean Kane energy is 1 eV or more lies 2.13 eV higher.", "Direct absorption that is under 1 per μm, but can still matter in a thick piece, begins at the least direct gap of 2.75 eV.", "Some polarisation reaches 1 per μm at 3.20 eV, and at 3.72 eV all of them do, a spread of 0.53 eV. By axis, it is first reached at 3.20 eV across c and 3.72 eV along c.", "Up to 10 eV, the mean ε₂, smoothed by 0.1 eV, has 5 peaks, of which the lowest in energy and the most prominent are 4.9 at 4.0 eV, 2.7 at 5.3 eV, 3.4 at 6.9 eV and 4.1 at 8.6 eV.", "Sunlight (AM1.5G) offers 3.5 mA/cm² above the band gap of 2.75 eV, of which a film 500 nm thick on a mirror, with no reflection at its front, absorbs 1.5. With only the radiative loss of a perfect absorber with that gap, a film's efficiency would be 3.3%. That is as uncertain as the absorption near the edge.", "The shift exceeds the gap that it corrects, so the strength of the absorption near the edge is uncertain. With an empty 5f shell, the real absorption can begin far under HSE06's gap. UO₃'s begins about 1 eV under it (Wei et al., Chem. Sci. 16, 6744, 2025), and uranyl salts absorb from 2.5 eV (Skrodzki et al., Sci. Rep. 8, 11629, 2018), though our HSE06 gives UO₂F₂ a gap of 5.0 eV. If p, d or f levels of Np form a band edge, spin–orbit coupling mixes them, which can brighten a weak or forbidden transition, though not one that parity forbids, and can shrink the spread between polarisations. r²SCAN misplaces the f levels of Np, so the transitions from or to them are unreliable.", "Spin–orbit coupling, which is left out, narrows the least direct gap by 0.43 eV, and may move the onsets by as much. The Abbe number would be lower, with the edge so near to blue light. A solar cell's efficiency could be far from this one."]}, "run_times": {"this_property": ["HSE06 single point with band energies (18 atoms, 50 k-points, bands at 2 k-points): 2.0 min on 16 vCPUs (Intel Xeon).", "r²SCAN single point with independent-particle optics, 2 runs (18 atoms, 4×4×4 k-mesh): 22 s (1 k-point for the optics, 61 empty bands) and 7.3 min (103 empty bands, k·p interpolation between the k-points) on 4 vCPUs (Intel Xeon).", "Together these used 63 vCPU-minutes."]}}